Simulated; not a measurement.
{"formula": "LaRe4GeSi", "space_group": "Amm2", "property": "relaxed structure and formation energy", "method": {"name": "r²SCAN", "program": "our DFT code", "known_error": "On alloys and other crystals with few anions or none in our tests, it missed measured formation enthalpies by 0.05 eV per atom and volumes by 1.5% on average. Its competing phases and elements may have used any of our builds. Put on one zero, their energies agreed within 0.13 meV per atom in nine of ten, but about one magnetic run in fifty ended in another state."}, "notes": ["A learned potential took the relaxation's first steps, and DFT finished it. No distortion of lower symmetry was looked for, except any that an order of spins or orbitals brings, so the crystal may be unstable against one.", "The values with spin–orbit coupling rest on a further run, with no atom moved. All the others leave it out. In our tests on six compounds, our DFT code and VASP differed by 0.01 eV per atom on average in the coupling's effect on the formation energy.", "The hull is built from a list of measured and predicted phases of these elements, in the same method. Most of those were relaxed by a learned potential and then loosely by DFT, which in a few left the potential's cell as it was.", "In our tests the cohesive energies of 22 transition metals missed by 0.4 eV per atom on average, and a compound carries its elements' errors in proportion.", "The states at the Fermi level are averaged over about 0.1 eV.", "A label such as Re1 counts that element's sites, in the structure's order.", "Our list of phases has no other structure of this formula, so none was compared."], "values": {"formation_energy_eV_per_atom": -0.415, "energy_above_hull_meV_per_atom": 0, "cohesive_energy_eV_per_atom": 6.51, "band_gap_eV": 0.0, "states_at_fermi_level_per_eV_per_atom": 0.48, "unenhanced_sommerfeld_coefficient_mJ_per_K2_per_mol_of_atoms": 1.14, "density_g_per_cm3": 13.12, "volume_Å3_per_atom": 17.8, "magnetic_order": "none", "formation_energy_with_spin_orbit_eV_per_atom": -0.396, "band_gap_with_spin_orbit_eV": 0.0, "states_at_fermi_level_with_spin_orbit_per_eV_per_atom": 0.46, "dimensions_of_bonding": 3, "is_polar": true, "nearest_neighbours_Å": {"Re–Si": 2.52, "Re–Re": 2.55, "Ge–Si": 2.59, "La–Ge": 3.22}, "neighbours": {"La": "4 Ge at 3.22 Å, 4 Si at 3.24 Å and 8 Re at 3.42 to 3.58 Å", "Re1": "8 Re (2 at 2.55, 2 at 2.57 and 4 at 2.96 Å), 2 Ge at 2.64 Å and 2 La at 3.58 Å [distorted cuboctahedron]", "Re2": "2 Si at 2.54 Å, 8 Re (2 at 2.55, 2 at 2.57 and 4 at 2.96 Å) and 2 La at 3.48 Å", "Re3": "2 Si at 2.52 Å, 8 Re (2 at 2.57, 2 at 2.62 and 4 at 2.96 Å), 1 Ge at 3.13 Å and 2 La at 3.42 Å", "Re4": "8 Re (2 at 2.57, 2 at 2.62 and 4 at 2.96 Å), 2 Ge at 2.62 Å, 1 Si at 2.96 Å and 2 La at 3.52 Å", "Ge": "1 Si at 2.59 Å, 4 Re (2 at 2.62 and 2 at 2.64 Å) and 4 La at 3.22 Å [1 more Re at 3.13 Å]", "Si": "4 Re (2 at 2.52 and 2 at 2.54 Å), 1 Ge at 2.59 Å and 4 La at 3.24 Å [1 more Re at 2.96 Å]"}, "lowest_mixture_of_other_formulas": [{"formula": "LaRe4Ge2", "space_group": "Cmmm", "share_of_atoms": 0.5, "formation_energy_eV_per_atom": -0.358, "structure_is_from": "OQMD"}, {"formula": "LaRe4Si2", "space_group": "Pnnm", "share_of_atoms": 0.5, "formation_energy_eV_per_atom": -0.47, "structure_is_by_analogy": true}], "energy_above_that_mixture_meV_per_atom": -1}, "structure": {"cell": {"a": 4.17, "b": 4.204, "c": 14.22}, "sites": [["La", "2a", 0, 0, 0], ["Re", "2a", 0, 0, 0.2962], ["Re", "2a", 0, 0, 0.6947], ["Re", "2b", 0.5, 0, 0.1903], ["Re", "2b", 0.5, 0, 0.8003], ["Ge", "2b", 0.5, 0, 0.4104], ["Si", "2b", 0.5, 0, 0.5921]], "relaxed_in": "r²SCAN", "before_relaxation": {"source": "a calculated one from the Open Quantum Materials Database", "space_group": "Amm2", "cell": {"a": 4.173, "b": 4.209, "c": 14.271}, "sites": [["La", "2a", 0, 0, 0], ["Re", "2a", 0, 0, 0.2965], ["Re", "2a", 0, 0, 0.695], ["Re", "2b", 0.5, 0, 0.1906], ["Re", "2b", 0.5, 0, 0.8007], ["Ge", "2b", 0.5, 0, 0.4122], ["Si", "2b", 0.5, 0, 0.591]]}}, "notes_on_the_results": {"notes": ["The formation energy is relative to double hcp La, hcp Re, diamond Ge and diamond Si.", "The relaxed crystal is itself among the listed phases, one from OQMD.", "No lower state came from starting with parallel or opposed spins."]}, "run_times": {"relaxation_and_ground_state": ["The learned potential PET-MAD, first guess at the structure, which DFT may not use (7 atoms): 10 s on 4 vCPUs (AMD EPYC).", "Our DFT code, r²SCAN single point, 8 runs (7 atoms): from 14 s (288 k-points, light settings) to 42 s (280 k-points, spin-polarised, light settings) on 4 vCPUs, summing to 3.5 min.", "Our DFT code, r²SCAN single point, 4 runs (14 atoms, spin-polarised, light settings): from 16 s to 21 s (both of those: 144 k-points) on 16 vCPUs (Intel Xeon), summing to 77 s.", "Our DFT code, r²SCAN relaxation (7 atoms, 336 k-points, 9 steps): 24 s on 16 vCPUs (Intel Xeon).", "Our DFT code, r²SCAN single point with band energies (7 atoms, 336 k-points, bands at 302 k-points): 14 s on 16 vCPUs (Intel Xeon).", "Our DFT code, r²SCAN single point with density of states (7 atoms, 189 k-points, 1,512-point k-mesh for the density of states): 33 s on 4 vCPUs (AMD EPYC).", "Our DFT code, r²SCAN+SOC single point with density of states (7 atoms, 189 k-points, 1,512-point k-mesh for the density of states): 37 s on 16 vCPUs (Intel Xeon).", "Together these used 58 vCPU-minutes."]}}